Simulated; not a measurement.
{"formula": "CaCo5Zn7", "space_group": "Imm2", "property": "plasma frequency and Fermi velocity", "method": {"name": "r²SCAN", "program": "The DFT code and BoltzTraP2 26.3.1", "known_error": "In our tests on 28 metals, its plasma frequencies missed the measured ones by 13% in the median and were mostly too high, most of all in the magnets Fe and FeSn, at 1.7 and 2.6 times the measured."}, "notes": ["BoltzTraP2 interpolated the bands from 4508 irreducible k-points. The sums over the Fermi surface are at 300 K, without spin–orbit coupling. The plasma frequency is Drude's, unscreened. All electrons are taken to have one mean free path λ, which isn't calculated. Correlations that make electrons heavier are left out.", "These are the figures of the magnetic order that is given, and can change much with that order.", "The remaining notes are on the crystal's structure and ground state.", "r²SCAN puts the magnetic metals Cr, Fe and Co too low in energy beside many of their compounds, so one that has been made can seem unstable, most of all where that element is among its competing phases.", "r²SCAN can give a metal moments that are too large, or that the real one lacks, and can choose the wrong order."], "values": {"plasma_frequency_eV": 4.15, "rms_fermi_velocity_1e5_m_per_s": 5.9, "resistivity_times_mean_free_path_1e-16_ohm_m2": 19.0, "lowest_plasma_frequency_eV": 3.42, "highest_plasma_frequency_eV": 4.53, "resistivity_times_mean_free_path_along_best_axis_1e-16_ohm_m2": 16.3, "resistivity_times_mean_free_path_along_worst_axis_1e-16_ohm_m2": 24.7, "spin_polarisation_of_current_percent": 90}, "structure": {"cell": {"a": 4.883, "b": 8.543, "c": 8.627}, "sites": [["Ca", "2a", 0, 0, 0], ["Co", "2b", 0, 0.5, 0.264], ["Co", "8e", 0.2478, 0.2455, 0.7599], ["Zn", "2a", 0, 0, 0.3376], ["Zn", "2a", 0, 0, 0.6677], ["Zn", "2b", 0, 0.5, 0.7363], ["Zn", "4d", 0, 0.282, 0.5067], ["Zn", "4d", 0, 0.3438, 0.0102]], "relaxed_in": "r²SCAN", "starting_structure": "a calculated one from the Alexandria database"}, "ground_state": {"method": "r²SCAN", "program": "dft", "energy_above_hull_meV_per_atom": 41, "magnetic_order": "ferromagnetic"}, "notes_on_the_results": {"notes": ["The plasma frequency is 4.53 eV along c, 4.42 along b and 3.42 along a, with a root mean square of 4.15.", "The resistivity times λ is 16.3 × 10⁻¹⁶ Ω m² along b, 17.8 along c and 24.7 along a, with a harmonic mean of 19.0.", "The mean plasma frequency is 4.05 eV for the majority spin and 0.92 eV for the minority spin, which add in squares. In these sums the two spins have 0.19 and 0.08 states per eV and atom, with root-mean-square velocities of 6.83 and 2.44 × 10⁵ m/s. With one relaxation time, the current's spin polarisation is 90%, in favour of the majority spin."]}, "run_times": {"this_property": ["r²SCAN single point with band energies, 18 runs (13 atoms, 640 k-points, spin-polarised): from 48 s (bands at 72 k-points) to 2.0 min (bands at 320 k-points) on 16 vCPUs (AMD EPYC), summing to 27 min.", "BoltzTraP2, band interpolation and Boltzmann transport, 4 runs (13 atoms): from 14 s (17 bands, 72 irreducible k-points) to 24 s (17 bands, 1,408 irreducible k-points) on 4 vCPUs (Intel Xeon), summing to 68 s.", "BoltzTraP2, band interpolation and Boltzmann transport (13 atoms, 17 bands, 4,508 irreducible k-points): 74 s on 32 vCPUs (Intel Xeon).", "Together these used 7.9 vCPU-hours."]}}